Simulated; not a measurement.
{"formula": "C38H30S2", "space_group": "P-1", "property": "refractive index and optical absorption", "method": {"name": "r²SCAN+rVV10 by independent particles, moved to HSE06's gap, without excitons, local fields, phonons or spin–orbit coupling", "program": "dft", "known_error": "In our tests on three crystals of molecules or rare-gas atoms the refractive index was 6 to 9% too high, partly because their relaxed cells are denser than the measured ones."}, "notes": ["Local fields, which are strong in a molecule or a molecular ion, would lower the index most along its bonds, and can halve the birefringence.", "The onsets rest on HSE06's gap, which is too narrow in such crystals, and leave out excitons, which lower a real edge and so take back much of that error, or reverse it. In our two tests, that gap lay 0.3 and 0.4 eV above the measured edge of absorption.", "Coordinates of k are in the reciprocal axes of the conventional cell."], "caution": "Some of these results are doubtful; see the notes after them.", "structure": {"cell": {"a": 6.643, "b": 7.882, "c": 12.85, "alpha": 83.31, "beta": 90.87, "gamma": 83.2}, "sites": [["C", "2i", 0.0309, 0.0262, 0.1933], ["C", "2i", 0.0552, 0.7381, 0.9473], ["C", "2i", 0.0772, 0.1233, 0.098], ["C", "2i", 0.1509, 0.9307, 0.7591], ["C", "2i", 0.18, 0.5134, 0.2158], ["C", "2i", 0.1959, 0.8861, 0.2228], ["C", "2i", 0.2117, 0.7652, 0.3194], ["C", "2i", 0.2135, 0.5868, 0.3164], ["C", "2i", 0.2371, 0.6949, 0.8979], ["C", "2i", 0.2307, 0.8279, 0.417], ["C", "2i", 0.2328, 0.4771, 0.4097], ["C", "2i", 0.2424, 0.0152, 0.4236], ["C", "2i", 0.248, 0.7129, 0.5086], ["C", "2i", 0.2483, 0.5368, 0.5068], ["C", "2i", 0.2668, 0.4139, 0.6054], ["C", "2i", 0.2841, 0.7904, 0.8052], ["C", "2i", 0.2713, 0.0447, 0.067], ["C", "2i", 0.3339, 0.8995, 0.1448], ["C", "2i", 0.4123, 0.0646, 0.9919], ["H", "2i", 0.0196, 0.6645, 0.0198], ["H", "2i", 0.0312, 0.566, 0.1808], ["H", "2i", 0.0946, 0.0925, 0.4091], ["H", "2i", 0.1904, 0.0064, 0.6879], ["H", "2i", 0.2423, 0.4813, 0.6745], ["H", "2i", 0.1561, 0.3222, 0.6042], ["H", "2i", 0.1821, 0.374, 0.23], ["H", "2i", 0.23, 0.3406, 0.4066], ["H", "2i", 0.2643, 0.7621, 0.5834], ["H", "2i", 0.2982, 0.0356, 0.501], ["H", "2i", 0.2927, 0.5425, 0.1573], ["H", "2i", 0.3429, 0.5868, 0.9322], ["H", "2i", 0.344, 0.0672, 0.3651], ["H", "2i", 0.4272, 0.7557, 0.7688], ["H", "2i", 0.4177, 0.3409, 0.6134], ["S", "2i", 0.4308, 0.2097, 0.8807]], "relaxed_in": "r²SCAN+rVV10", "starting_structure": "a measured one from the Crystallography Open Database"}, "values": {"refractive_index_at_long_wavelengths": 2.21, "electronic_permittivity": 4.86, "refractive_index_at_589_nm": 1.27, "refractive_index_at_589_nm_by_polarisation": {"at 40° from a": 0.08, "at 46° from b": 1.75, "at 44° from b": 2.18}, "birefringence_at_long_wavelengths": 1.055, "birefringence_at_589_nm": 2.094, "abbe_number": null, "onset_of_direct_absorption_at_1_per_μm_eV": 1.56, "onset_above_band_gap_eV": 0.0, "onset_of_direct_absorption_at_10_per_μm_eV": 1.57, "direct_absorption_at_589_nm_per_μm": 3.3, "efficiency_of_an_ideal_solar_cell_0.5_μm_thick_by_direct_absorption_percent": 26.7}, "ground_state": {"method": "r²SCAN+rVV10", "program": "dft", "energy_above_hull_meV_per_atom": 147, "magnetic_order": "none"}, "notes_on_the_results": {"notes": ["Every transition is moved up by 0.44 eV, which makes the least direct gap 1.56 eV, as in HSE06. That is also its band gap, to within 0.02 eV.", "The transition across r²SCAN+rVV10's least direct gap, at the zone-boundary point k = (0, 0, 0.5), is weak: its Kane energy 2|p|²/m is 0.97 eV, as a mean over polarisations. The first transition at that point whose mean Kane energy is 1 eV or more lies 2.45 eV higher. But absorption is strong just above that gap, so the transition across the least direct gap doesn't describe the edge.", "Some polarisation reaches 1 per μm at 1.56 eV, and at 2.74 eV all of them do, a spread of 1.18 eV. The first polarisation lies at 45° from c and the last at 34° from b, 88° apart. In between, the strongest absorption falls back to 0.00 per μm, at 2.29 eV.", "Up to 9 eV, the mean ε₂, smoothed by 0.1 eV, has 5 peaks, of which the lowest in energy and the most prominent are 9.2 at 1.7 eV, 2.1 at 2.9 eV, 3.7 at 4.2 eV and 3.9 at 5.4 eV.", "Light of 589 nm lies above the direct gap, so the index there is the real part of a complex one, which we haven't tested and which can change fast with the wavelength. The mean index rises by 1.1999 from 656 to 486 nm, for an Abbe number of 0.2, which doesn't count, since the crystal absorbs at or near those wavelengths.", "Sunlight (AM1.5G) offers 27.1 mA/cm² above the band gap of 1.55 eV, of which a film 500 nm thick on a mirror, with no reflection at its front, absorbs 23.1. With only the radiative loss of a perfect absorber with that gap, a film's efficiency would be 26.7%.", "The remaining notes are on the crystal's structure and ground state.", "Its volume ends 7% smaller and its cell's a ends 6% shorter than in the measured structure from which it began. The calculation leaves out thermal and zero-point expansion.", "In our tests on crystals of molecules, so narrow a gap in r²SCAN+rVV10 was typically 25 to 40% narrower than HSE06's, which may itself be too narrow."]}, "run_times": {"this_property": ["HSE06 single point with band energies (70 atoms, 18 k-points, bands at 8 k-points): 56 s on 32 vCPUs (Intel Xeon).", "r²SCAN+rVV10 single point with independent-particle optics (70 atoms, 30 k-points, 261 bands, k·p interpolation between the k-points): 55 s on 16 vCPUs (Intel Xeon).", "r²SCAN+rVV10 single point with independent-particle optics (70 atoms, 30 k-points, 1 k-point for the optics, 83 empty bands): 32 s on 16 vCPUs (Intel Xeon).", "Together these used 53 vCPU-minutes."]}}